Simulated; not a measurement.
{"formula": "Ta5Mo2", "space_group": "C2/m", "property": "plasma frequency and Fermi velocity", "method": {"name": "r²SCAN", "program": "The DFT code and BoltzTraP2 26.3.1", "known_error": "In our tests on 28 metals, its plasma frequencies missed the measured ones by 13% in the median and were mostly too high, most of all in the magnets Fe and FeSn, at 1.7 and 2.6 times the measured."}, "notes": ["BoltzTraP2 interpolated the bands from 3596 irreducible k-points. The sums over the Fermi surface are at 300 K, without spin–orbit coupling. The plasma frequency is Drude's, unscreened. All electrons are taken to have one mean free path λ, which isn't calculated. Correlations that make electrons heavier are left out."], "caution": "The crystal's structure or ground state is in some doubt; see the notes after the results.", "structure": {"cell": {"a": 10.283, "b": 3.24, "c": 7.346, "beta": 98.94}, "sites": [["Ta", "2a", 0, 0, 0], ["Ta", "4i", 0.1419, 0, 0.4173], ["Ta", "4i", 0.4188, 0, 0.2862], ["Mo", "4i", 0.2866, 0, 0.8619]], "relaxed_in": "r²SCAN", "starting_structure": "a calculated one from the Alexandria database"}, "values": {"plasma_frequency_eV": 6.16, "rms_fermi_velocity_1e5_m_per_s": 5.42, "resistivity_times_mean_free_path_1e-16_ohm_m2": 7.42, "lowest_plasma_frequency_eV": 5.13, "highest_plasma_frequency_eV": 7.29, "resistivity_times_mean_free_path_along_best_axis_1e-16_ohm_m2": 5.15, "resistivity_times_mean_free_path_along_worst_axis_1e-16_ohm_m2": 11.0}, "ground_state": {"method": "r²SCAN", "program": "dft", "energy_above_hull_meV_per_atom": 42, "magnetic_order": "none"}, "notes_on_the_results": {"notes": ["The plasma frequency is 7.29 eV along b, 5.86 at 24° from [10−1] and 5.13 at 5° from [101], with a root mean square of 6.16. On their own k-mesh, these sums have 0.85 states per eV and atom at the Fermi level.", "The resistivity times λ is 5.15 × 10⁻¹⁶ Ω m² along b, 8.38 at 18° from [10−1] and 11.0 along [101], with a harmonic mean of 7.42.", "The remaining notes are on the crystal's structure and ground state.", "The crystal lies 42 meV per atom above another structure of this formula, one from Alexandria in space group C2/m too but with its atoms arranged differently."]}, "run_times": {"this_property": ["r²SCAN single point with band energies, 8 runs (7 atoms, 384 k-points): from 8 s (bands at 320 k-points) to 35 s (bands at 1,798 k-points) on 16 vCPUs, summing to 2.9 min.", "BoltzTraP2, band interpolation and Boltzmann transport, 3 runs (7 atoms, 9 bands): from 9 s (162 irreducible k-points) to 16 s (1,234 irreducible k-points) on 4 vCPUs (AMD EPYC), summing to 36 s.", "BoltzTraP2, band interpolation and Boltzmann transport (7 atoms, 9 bands, 3,596 irreducible k-points): 49 s on 32 vCPUs (AMD EPYC).", "Together these used 75 vCPU-minutes."]}}